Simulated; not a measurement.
{"formula": "HgZnS2", "space_group": "Pna2_1", "property": "spin–orbit splittings at the band edges", "method": {"name": "r²SCAN with spin–orbit coupling", "program": "dft", "known_error": "In our tests on 11 semiconductors with no atom heavier than tellurium, r²SCAN's split-off energies were typically 5% under the measured ones (in Carrier and Wei, arXiv:cond-mat/0403409), while its gaps are usually too narrow, and its spin splittings have had only one test against measurement (Sakano et al., arXiv:1205.3005)."}, "notes": ["The bands, and so the gap, were made self-consistent with spin–orbit coupling, with no atom moved."], "caution": "The crystal's structure or ground state is in some doubt; see the notes after the results.", "structure": {"cell": {"a": 6.876, "b": 8.001, "c": 6.549}, "sites": [["Hg", "4a", 0.0878, 0.1244, 0], ["Zn", "4a", 0.0781, 0.6258, 0.0032], ["S", "4a", 0.0664, 0.6099, 0.6467], ["S", "4a", 0.0975, 0.1397, 0.6096]], "relaxed_in": "r²SCAN", "starting_structure": "a calculated one from the Alexandria database"}, "values": {"r²SCAN_gap_without_the_coupling_eV": 1.07, "r²SCAN_gap_with_the_coupling_eV": 1.07, "valence_top_at": "Γ", "conduction_bottom_at": "Γ", "valence_spin_splitting_meV": 0, "valence_spin_splitting_coefficient_α_eV_Å": 0.07, "conduction_spin_splitting_meV": 0, "conduction_spin_splitting_coefficient_α_eV_Å": "under 0.05"}, "ground_state": {"method": "r²SCAN", "program": "dft", "energy_above_hull_meV_per_atom": 22, "magnetic_order": "none"}, "notes_on_the_results": {"notes": ["Without the coupling, the valence edge at Γ has three levels within 97 meV. With it, the second pair of levels there lies 17 meV lower than the first, and the third 103 meV lower. The closest fit to one threefold level has a split-off energy of 23 meV. That doesn't count as a value, since unrelated levels can fit so small an energy by chance.", "Without the coupling, the conduction edge isn't a threefold level that lies clear of the other bands, so it gets no split-off energy.", "Spins at the valence edge: the band's two branches lie within 1 meV of each other. Near Γ they part by 2αk, with a linear coefficient α of 0.07 eV Å along [1 0 0], under 0.05 along [0 1 0], and next to nothing at right angles to both. The spins circle round the point at right angles to k, in Rashba's pattern. Their component along any one axis makes up at most 71% of their squared length, with each direction of k weighted by its splitting squared. Rashba's pattern makes up 96% of the spins' squared length, with the same weights.", "Spins at the conduction edge: the band's two branches lie within 1 meV of each other. Near Γ they have no splitting that is linear in k, or one with a coefficient under 0.05 eV Å. The fit gives about 0.041, which is too small to be resolved here.", "The remaining notes are on the crystal's structure and ground state.", "Without spin–orbit coupling, a narrow gap in r²SCAN of a compound of Sb, Te, Hg or Tl can be too wide as well as too narrow."]}, "run_times": {"this_property": ["r²SCAN+SOC single point with band energies (16 atoms, 36 k-points, with a search for the band edges over many further k-points): 98 s on 16 vCPUs (AMD EPYC)."]}}